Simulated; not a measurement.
{"formula": "C12H26N6O8", "space_group": "P-1", "property": "lattice thermal conductivity", "of": {"temperature_K": 300}, "method": {"name": "harmonic phonons by finite displacements in r²SCAN+rVV10", "program": "Our DFT code for the forces and phonopy 4.13 for the interpolation, with our own scripts for the force constants and sums", "known_error": "In our tests of r²SCAN, 11 of 136 crystals with a measured structure had an imaginary mode, and in 7 crystals whose lowest mode was at 20i to 73i cm⁻¹, VASP's lay within 9 cm⁻¹ of it."}, "notes": ["The remaining notes are on the crystal's structure and ground state.", "The gap in r²SCAN+rVV10 is typically 20 to 30% too narrow, by our tests."], "caution": "Some of these results are doubtful; see the notes after them.", "values": {"conductivity_W_per_m_K": null}, "structure": {"cell": {"a": 5.148, "b": 8.395, "c": 10.341, "alpha": 69.65, "beta": 76.22, "gamma": 88.8}, "sites": [["C", "2i", 0.0251, 0.717, 0.1559], ["C", "2i", 0.0442, 0.5316, 0.2416], ["C", "2i", 0.1359, 0.2475, 0.9538], ["C", "2i", 0.2336, 0.5258, 0.3346], ["C", "2i", 0.2588, 0.3554, 0.4427], ["C", "2i", 0.3924, 0.8822, 0.7424], ["H", "1a", 0, 0, 0], ["H", "1h", 0.5, 0.5, 0.5], ["H", "2i", 0.0621, 0.2145, 0.7726], ["H", "2i", 0.1196, 0.4611, 0.1706], ["H", "2i", 0.1532, 0.5267, 0.6922], ["H", "2i", 0.119, 0.814, 0.6506], ["H", "2i", 0.1754, 0.6133, 0.3926], ["H", "2i", 0.2264, 0.7782, 0.1007], ["H", "2i", 0.2186, 0.0278, 0.5847], ["H", "2i", 0.2883, 0.6257, 0.8496], ["H", "2i", 0.3339, 0.0073, 0.1958], ["H", "2i", 0.4348, 0.5743, 0.2675], ["H", "2i", 0.4535, 0.8722, 0.3395], ["H", "2i", 0.4677, 0.2914, 0.0977], ["O", "2i", 0.1314, 0.2249, 0.4568], ["O", "2i", 0.136, 0.0894, 0.0321], ["O", "2i", 0.2624, 0.3631, 0.9663], ["O", "2i", 0.4208, 0.3558, 0.5215], ["N", "2i", 0.2362, 0.9082, 0.6528], ["N", "2i", 0.4035, 0.7286, 0.8373], ["N", "2i", 0.4585, 0.9868, 0.2618]], "relaxed_in": "r²SCAN+rVV10", "starting_structure": "a measured one from the Crystallography Open Database"}, "ground_state": {"method": "r²SCAN+rVV10", "program": "our DFT code", "energy_above_hull_meV_per_atom": 77, "magnetic_order": "none"}, "notes_on_the_results": {"notes": ["No conductivity was calculated, since the Boltzmann equation needs every phonon to be real.", "There are imaginary modes at 8 of the 8 wavevectors that were calculated. The lowest calculated mode is 533i cm⁻¹ at Γ. It has 80% of its kinetic energy on H and 13% on C. H moves furthest. So the crystal would distort at 0 K, unless zero-point motion prevents it. Heat can make such a structure stable, which harmonic phonons can't show.", "The remaining notes are on the crystal's structure and ground state.", "Its volume ends 5% smaller than in the measured structure from which it began. The calculation leaves out thermal and zero-point expansion."]}, "run_times": {"this_property": ["Our DFT code, r²SCAN+rVV10 single point, 727 runs: from 7 s (52 atoms, 48 k-points) to 75 s (104 atoms, 24 k-points) on 16 vCPUs, summing to 4.6 h.", "Our DFT code, r²SCAN DFPT permittivity and Born charges with their ground state (52 atoms, 36 k-points, further k-points of its own for the field's response): 13 s on 16 vCPUs (AMD EPYC).", "A run: 1.8 min on 4 vCPUs (Intel Xeon).", "phonopy, phonon density of states from given force constants (52 atoms): 17 s on 4 vCPUs (Intel Xeon).", "Together these used 74 vCPU-hours."]}}